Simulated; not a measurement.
{"formula": "KCoF3", "space_group": "Pm-3m", "property": "a first look at the phonon spectrum and its stability", "method": {"name": "harmonic phonons in a learned potential, starting from the crystal as relaxed in r²SCAN+U (U = 2.3 eV on Co)", "program": "the learned potential PET-OMat", "settings": {"potential": "PET-OMat"}, "run_in": "PET-OMat", "by_quantity": ["standard entropy: PET-OMat, harmonic, on a structure that the potential relaxed and DFT didn't, at 298 K", "heat capacity: PET-OMat, harmonic, at constant volume, on a structure that the potential relaxed and DFT didn't, at 298 K", "highest phonon at Γ without LO–TO splitting: PET-OMat, harmonic, on a structure that the potential relaxed and DFT didn't"], "in_general": "The potential, and not DFT, relaxes the crystal. Force constants come from moving each atom in a supercell. A potential has no electric fields or spins, so the LO–TO splitting is missing. In PET-MAD, 14 of 217 non-magnetic crystals known at room temperature have imaginary modes, and nine in ten of the stable ones' entropies lie within 8% of measured ones (CRC Handbook; Robie and Hemingway, 1995). The potential gives the forces, and no DFT is run. Our own scripts relax the crystal, and find the force constants and frequencies at the calculated wavevectors. phonopy interpolates, and the scripts sum over its modes."}, "notes": ["Dispersion: every mode's frequency in cm⁻¹ along three lines from Γ, in the reciprocal axes of the conventional cell, up to the wave that doubles the primitive cell. A point with * is interpolated."], "values": {"has_no_imaginary_phonon_by_a_learned_potential": true, "lowest_optical_phonon_at_Γ_(negative_if_imaginary)_by_a_learned_potential_in_cm⁻¹": 115, "highest_phonon_at_Γ_without_the_LO_shift_by_a_learned_potential_in_cm⁻¹": 391, "lowest_phonon_among_the_waves_that_double_the_cell_(negative_if_imaginary)_by_a_learned_potential_in_cm⁻¹": 33, "most_imaginary_phonon_(negative_or_0_if_there_is_none)_by_a_learned_potential_in_cm⁻¹": 0, "top_of_the_phonon_spectrum_by_a_learned_potential_in_cm⁻¹": 500, "mean_phonon_frequency_by_a_learned_potential_in_cm⁻¹": 202, "ratio_of_the_lowest_phonon_gap's_upper_edge_to_its_lower_(1_if_there_is_no_gap)_by_a_learned_potential": 1, "zero-point_energy_by_a_learned_potential_in_meV_per_atom": 37.5, "vibrational_entropy_at_298_K_by_a_learned_potential_in_J/(K·mol_of_atoms)": 30.5, "harmonic_heat_capacity_at_298_K_by_a_learned_potential_in_J/(K·mol_of_atoms)": 22.7}, "structure": {"cell": {"a": 4.064}, "sites": [["K", "1a", 0, 0, 0], ["Co", "1b", 0.5, 0.5, 0.5], ["F", "3c", 0, 0.5, 0.5]], "relaxed_in": "r²SCAN+U (U = 2.3 eV on Co)", "starting_structure": "a measured one from the Crystallography Open Database"}, "notes_on_the_results": {"notes": ["Harmonic phonons in the learned potential PET-OMat, which learned PBE, from moving each atom in a supercell at least 14 Å across. The potential itself relaxed the crystal, to 13.99 Å³ per atom, and every value here is for that structure, which DFT didn't relax. The potential has no electric fields, so a polar insulator's LO–TO splitting is missing, and the top of its spectrum may be too low. PET-OMat learned the oxides and fluorides of Co with a Hubbard U. PET-OMat takes no spins as input, and learned mostly from parallel ones.", "Stability: no mode is imaginary at the wavevectors that were calculated, and the interpolation finds none between them, though it can miss a weak instability to a uniform strain.", "At Γ the optical modes are at 115 (×3), 151 (×3), 199 (×3) and 391 (×3) cm⁻¹. The whole spectrum's top is 500 cm⁻¹.", "On the zone's boundary, where a wave doubles the cell, the lowest mode at each point is 33 cm⁻¹ at R, 38 cm⁻¹ at M and 92 cm⁻¹ at X. The softest has 100% of its kinetic energy on F. F moves furthest.", "The spectrum has no gap wider than 6 cm⁻¹.", "The mean frequency is 202 cm⁻¹. By element it is 113 for K, 210 for Co and 228 for F. At 298 K the root-mean-square displacement along one axis is 0.133 Å for K, 0.078 Å for Co and 0.142 Å for F.", "The zero-point energy is 37.5 meV per atom, and the vibrational free energy, with it, is −10 meV per atom at 298 K, −134 at 600 K and −357 at 1000 K. At 298 K the entropy is 30.5 and the heat capacity at constant volume 22.7 J/(K·mol of atoms), which is 91% of 3R. These leave out anharmonicity, thermal expansion and any part of the electrons or spins.", "Along (ζ, 0, 0), ζ = 0: 0 (×3), 115 (×3), 151 (×3), 199 (×3), 391 (×3); ζ = 1/8*: 31 (×2), 56, 117 (×2), 130, 152 (×2), 153, 199 (×2), 221, 391 (×2), 402; ζ = 1/4*: 55 (×2), 102, 117 (×2), 153 (×2), 154, 157, 197 (×2), 258, 390 (×2), 424; ζ = 3/8*: 76 (×2), 109 (×2), 132, 155 (×2), 161, 171, 191 (×2), 289, 388 (×2), 432; ζ = 1/2: 92 (×2), 96 (×2), 143, 156 (×2), 162, 176, 187 (×2), 305, 387 (×2), 428.", "Along (ζ, ζ, 0), ζ = 0: as above; ζ = 1/8*: 42, 45, 75, 117, 122, 132, 147, 152, 160, 198, 206, 234, 378, 390, 424; ζ = 1/4: 76, 76, 111, 119, 119, 142, 147, 155, 184, 187, 228, 272, 343, 387, 474; ζ = 3/8*: 69, 95, 107, 117, 117, 155, 157, 162, 169, 219, 255, 280, 299, 384, 479; ζ = 1/2: 38, 96, 111 (×2), 139, 158 (×2), 165 (×2), 242, 270 (×2), 274, 384, 470.", "Along (ζ, ζ, ζ), ζ = 0: as above; ζ = 1/8*: 53 (×2), 89, 122 (×2), 130, 141, 160 (×2), 206 (×2), 244, 378 (×2), 442; ζ = 1/4*: 86 (×2), 110, 115, 120 (×2), 164, 184 (×2), 219 (×2), 271, 343 (×2), 493; ζ = 3/8*: 65, 71 (×2), 114 (×2), 115, 214, 215 (×2), 234 (×2), 254, 298 (×2), 495; ζ = 1/2: 33 (×3), 118 (×3), 225 (×3), 250 (×3), 273 (×2), 500."]}, "run_times": {"this_calculation": ["The learned potential PET-OMat, relaxation, and finite-displacement phonons in a supercell (160 atoms, 30 displacements): 16 s on 4 vCPUs (Intel Xeon).", "phonopy, phonon spectrum and thermal properties from given force constants (5 atoms): 1 s on 4 vCPUs (Intel Xeon).", "phonopy, phonon dispersion from given force constants (5 atoms): 2 s on 4 vCPUs (Intel Xeon).", "Together these used 76 vCPU-seconds."]}}